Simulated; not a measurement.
{"step": "CCN* → CN* + C*", "face": "C54-TiSi₂(111)", "about": "Part of a survey of atoms and small clusters of C, B, Si and P, some with N or O, which a precursor or co-reactant might leave in the thermal atomic layer deposition of TiSi2 on itself. The slab was cut from the crystal at rev-vdW-DF2's lattice (a = 4.805, b = 8.267, c = 8.541 Å), and is 6.9 Å thick, with its lowest 42% of atoms held and Si outermost. In rev-vdW-DF2 it had the lowest surface energy of 26 endings of 9 low-index faces that aren't polar, each in its smallest cell, at chemical potentials midway between those of the film's equilibria with its two neighbouring solids. In rev-vdW-DF2's tests of this slab with Cl, CO and an adatom, a finer k-mesh than the energies' moved an energy of adsorption by up to 0.01 eV (1.1%), a wider cell (where the site was the same) by 0.006 eV (0.5%), and more held layers by 0.04 eV (3.5%), where the percentages are of those energies' mean size. The film is taken to be this form of the crystal, though it may grow in another, or be amorphous.", "method": "Plane-wave PAW DFT in our DFT code. rev-vdW-DF2 made the structures and vibrations, from starts that learned potentials proposed, and r²SCAN+rVV10, optB88-vdW and RPBE are single points on those structures. optB88-vdW is close kin to rev-vdW-DF2, so their agreement shows little, and RPBE has no dispersion, so it binds large fragments too weakly. A star marks what is adsorbed. Each fragment is alone in its cell on a clean face, where a film that grows is crowded and rough. Energies are electronic, with no zero-point energy unless they say so. The slab is Ti24Si48, with its lowest 30 atoms held, in a cell of 1.36 nm² by 20 Å, with a dipole correction. Its k-mesh is 2×2 shifted for structures and 3×3 for energies, which are extrapolated from a Gaussian smearing of 0.2 eV. Each energy had a search for lower electronic states. rev-vdW-DF2's also tested for a magnet, and the other methods have spin only where it found one. Wavenumbers are with the slab held still, so by the reduced mass the stretch of a bond to one of its atoms is too low, by up to about half where that atom is much the lighter. Reactants and products are each at their lowest found, and apart, from runs that aren't among those timed here. Atoms count as bonded within 1.22 times the sum of their covalent radii plus 0.1 Å, and hollows of different stacking aren't told apart.", "search": "The learned potential PET-MAD began 18 scans and 40 guesses with the bonds half made, and refined the lowest, which it also tried at 24 other places. Another learned potential climbed from 32 copies of the lowest tops. DFT tried 2 of the lowest paths, and a lower one may exist. Moves between sites and conformers are taken to be faster than the step. One calculator jumped between all these structures, which is the likely cause of any warning on its trajectory's energy.", "known_errors": ["Against 15 barriers of small molecules on Ru, Rh, Ir and NiAl, derived from measurements (three are those of functionals that match molecular beams, one of them RPBE), the mean absolute error was 0.41 eV (46% of the mean size) in rev-vdW-DF2, 0.50 (55%) in r²SCAN+rVV10, 0.35 (39%) in optB88-vdW and 0.16 (18%) in RPBE. On average rev-vdW-DF2 put the 7 from the gas 0.56 eV (77%) too low, the 5 splittings on the surface 0.29 eV (31%) too low and the 3 recombinations 0.28 eV (22%) too high. In rev-vdW-DF2, 29 differences between them of over 0.2 eV (0.87 on average) were 58% off, and 86% had the right sign. So rev-vdW-DF2 missed our pass mark (0.2 eV and 25%, with differences under 50% off and 85% right in sign). RPBE met it. Trends between faces are barely tested. No measured case had a halogen, a precursor or a large ligand, or was on Mo or a silicide.", "No measured case had B, Si, P, a bare cluster or a C–C scission, and the error in an energy of formation grows with each atom.", "A random 162 steps were searched again on PET-MAD alone, about three times as hard and from another seed. In rev-vdW-DF2 its top was over 0.1 eV lower (about 14% of a typical barrier) in 24, and that much higher in 11. Only 10 of the lower ones were converged saddles that lead to the products, and those were at most 0.5 eV lower.", "As a test of the program alone, VASP made r²SCAN+rVV10 single points on the same structures for 1099 steps of smaller fragments without spin. Its barriers differed from our DFT code's by a mean 0.004 eV (0.6% of their mean size), and by at most 0.03."], "outcome": "The top is a saddle that was converged on DFT's forces, with a negative curvature along its mode. DFT relaxations from its two sides gave the structures before and after it. Those could stop at 0.05 eV/Å, so either may be a shelf and no true minimum.", "top_above_the_reactants_eV": {"rev-vdW-DF2": 0.96, "r²SCAN+rVV10": 1.0, "optB88-vdW": 0.88, "RPBE": 0.96, "range": "0.12 eV, 13% of their mean size (0.12 eV without RPBE)"}, "reaction_energy_eV": {"rev-vdW-DF2": 0.46, "r²SCAN+rVV10": 0.58, "optB88-vdW": 0.47, "RPBE": 0.51, "range": "0.12 eV, 24% of their mean size (0.12 eV without RPBE)", "signs": "agree"}, "rates": {"about": "By transition-state theory, at kT/h over the highest in free energy of the top and the two sides, with no tunnelling, diffusion or count of equivalent paths. Where two fragments meet, a constant is per site, and is to be multiplied by both coverages. The adsorbate's atoms vibrate harmonically on a rigid slab, with imaginary modes and those under 50 cm⁻¹ raised to that, which understates the entropy of what is loosely bound.", "°C": [200, 300, 400], "forward": {"rev-vdW-DF2_zero_point_change_to_the_top_eV": -0.05, "rev-vdW-DF2_prefactor_over_the_top_at_300_°C_per_s": "1.6e+13", "log10_rate_constant_per_s": {"rev-vdW-DF2": [3.4, 5.2, 6.5], "r²SCAN+rVV10": [3.0, 4.8, 6.1], "optB88-vdW": [4.2, 5.9, 7.0], "RPBE": [3.4, 5.1, 6.4], "range": [1.2, 1.1, 0.9], "range_without_RPBE": [1.2, 1.1, 0.9]}}, "backward": {"rev-vdW-DF2_zero_point_change_to_the_top_eV": -0.02, "rev-vdW-DF2_prefactor_over_the_top_at_300_°C_per_s": "8.8e+12", "log10_rate_constant_per_s": {"rev-vdW-DF2": [7.8, 8.8, 9.4], "r²SCAN+rVV10": [8.7, 9.5, 10.0], "optB88-vdW": [8.7, 9.5, 10.1], "RPBE": [8.3, 9.1, 9.7], "range": [0.9, 0.7, 0.7], "range_without_RPBE": [0.9, 0.7, 0.7]}}}, "in_rev-vdW-DF2": {"apart": {"CCN*": "C to 2 Si and 2 Ti; C to 1 Si and 2 Ti; N to 1 Si and 1 Ti", "C*": "C to 3 Si and 2 Ti", "CN*": "C to 2 Ti; N to 1 Si and 1 Ti"}, "along_the_path": {"before": {"eV_against_the_top_on_the_structures_mesh": -0.94, "parting_C1–C2_Å": 1.48, "bonded": "C to 2 Si and 2 Ti; C to 1 Si and 2 Ti; N to 1 Si and 1 Ti"}, "top": {"eV_against_the_top_on_the_structures_mesh": 0.0, "parting_C1–C2_Å": 2.38, "bonded": "C to 2 Si and 2 Ti; C to 1 Si and 1 Ti; N to 1 Si and 1 Ti"}, "after": {"eV_against_the_top_on_the_structures_mesh": -0.03, "parting_C1–C2_Å": 2.74, "bonded": "C to 2 Si and 2 Ti; C to 1 Si and 1 Ti; N to 1 Si and 1 Ti"}}, "at_the_top": {"bonds_to_the_slab_Å": {"C1–Si(s)": [1.8, 1.83], "C1–Ti(s)": [2.19, 2.21], "C2–Si(s)": [1.83], "C2–Ti(s)": [2.27], "N3–Si(s)": [1.74], "N3–Ti(s)": [2.16]}, "own_bonds_Å": {"C2–N3": 1.28}, "bader_charge_e": -4.03, "bader_charges_e": {"C1": -2.12, "C2": -0.25, "N3": -1.65}, "work_function_eV": {"clean": 4.68, "with_it": 4.74}, "d_band_centre_of_the_bonded_atoms_when_clean_eV": 1.1, "largest_move_of_a_slab_atom_Å": 0.73, "wavenumbers_cm-1": "182i 266 323 378 394 476 602 843 1452", "structure_Å": "C1 0.00 0.00 0.00; C2 2.28 0.37 0.56; N3 2.84 -0.75 0.82; Ti(s) 1.01 0.62 -1.84; Ti(s) -1.97 -0.15 -0.99; Si(s) 0.05 -1.72 -0.53; Si(s) -0.48 1.76 0.21; Ti(s) 3.86 -0.15 -0.98; Si(s) 2.56 2.09 -0.01; Si(s) 2.69 -2.36 0.18"}}, "notes_on_the_results": {"doubts": ["CCN* moves an atom of the slab by 0.76 Å, so it doesn't simply lie on the face as that was cut.", "C* moves an atom of the slab by 1.31 Å, so it doesn't simply lie on the face as that was cut.", "CN* moves an atom of the slab by 0.82 Å, so it doesn't simply lie on the face as that was cut."]}, "run_times": ["a search for a fragment's poses with the learned potential PET-MAD (75 atoms): 348 s on 16 vCPUs (AMD EPYC).", "a search for a step's saddles with the learned potential PET-MAD (75 atoms): 473 s on 16 vCPUs (Intel Xeon).", "rev-vdW-DF2 search for a saddle and its ends in our DFT code, with the learned potential PET-MAD choosing the steps (75 atoms): 588 s on 16 vCPUs (AMD EPYC).", "rev-vdW-DF2 relaxation of a slab in our DFT code (72 atoms): 25 s on 16 vCPUs (AMD EPYC).", "rev-vdW-DF2 single point on a slab in our DFT code, with a search for lower electronic states, 3 runs (72 to 75 atoms): 29 to 511 s each on 16 vCPUs (AMD EPYC, Intel Xeon).", "r²SCAN+rVV10 single point on a slab in our DFT code, with a search for lower electronic states, 2 runs (72 to 75 atoms): 90 to 251 s each on 16 vCPUs (AMD EPYC, Intel Xeon).", "optB88-vdW single point on a slab in our DFT code, with a search for lower electronic states, 2 runs (72 to 75 atoms): 27 to 30 s each on 16 vCPUs (AMD EPYC).", "RPBE single point on a slab in our DFT code, with a search for lower electronic states, 2 runs (72 to 75 atoms): 27 to 29 s each on 16 vCPUs (AMD EPYC).", "searches for saddles and their ends with a learned potential, and not DFT (75 atoms): 23 s on one shared H100.", "rev-vdW-DF2 force constants of an adsorbate by finite differences in our DFT code (75 atoms): 194 s on 16 vCPUs (AMD EPYC)."]}